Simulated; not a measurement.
{"material": "amorphous SiO₂/largely crystalline HfO₂ with an oxide layer of 75% Te and 25% Ga", "family": "dipole layers between amorphous silica and largely crystalline hafnia", "design": {"dopant": "Ga", "codopant": "Te", "share": 75}, "added_cations_1e14_per_cm2": {"Ga": 1.81, "Te": 5.44}, "method": "Learned potentials made this structure. NEP89 quenched the two films, and PET-MAD relaxed them, and then, with every mass set to 25 u, melted the middle of the stack at 5000 K, held it at 3200 K for 4.5 ps, cooled it to 1400 K in 9 ps and then to 100 K, and relaxed it. r²SCAN at 500 eV (PAW, Γ point, dipole correction) then relaxed it for up to 12 steps, towards 0.12 eV/Å. Atoms tagged 0 stayed where the potentials put them, and those tagged 2 moved as one body. The undoped stacks' and crystalline oxides' values were calculated beforehand in the DFT code, with the same PAW files. A threshold shift is the vacuum step of a blank, which is the same stack with a layer of HfO₂, less this stack's.", "check_against_measurements": "This method missed its check: for six elements, differences between mean shifts were 0.32 V off, where 0.25 was allowed and predicting no change gives 0.44. That supports a large change's direction, and not its size. The other quantities are unchecked. No measured shift was compared for Ga. No measured shift was compared for Te.", "limits": "There is no silicon channel, gate metal or fixed charge, and the layer was put at the interface by hand. The potentials have no explicit long-range electrostatics. PET-MAD's energies favour large dipoles more than r²SCAN's do, so it probably exaggerates differences between layers. The slab's free faces can set its gap. The melt's height is fixed by an assumed volume for each oxide, which the added thickness mostly repeats.", "note": "This is one small glass. Its step scatters from glass to glass by 0.6 to 1.2 V, depending on the layer, so only the mean of many is a prediction. A state's shares are as the DFT code divides it among the atoms, and another division would give other shares.", "zero_of_the_shifts": "The blank only adds HfO₂ to HfO₂, which should shift nothing, yet its vacuum step lies 0.26 ± 0.05 V from that of the stack with no layer, for an unknown cause. So the zero of these shifts is unsure by about that much, and those from the blank were mostly more negative than the measured ones.", "threshold_shift_of_all_cells_V": {"mean": -0.64, "standard_error": 0.068, "cells": 127, "mean_from_the_stack_with_no_layer": -0.374}, "r2SCAN": {"vacuum_step_hafnia_less_silica_eV": 0.089, "slab_gap_eV": 2.685, "highest_filled_state_shares": {"O": 0.79, "Si": 0.01, "Hf": 0.02, "Te": 0.17, "Ga": 0.0}, "lowest_empty_state_shares": {"O": 0.53, "Si": 0.44, "Hf": 0.0, "Te": 0.03, "Ga": 0.0}, "threshold_shift_V": -1.678, "largest_force_left_eV_per_angstrom": 0.114, "dopants": {"Ga": {"effective_coordination_number": 3.93, "oxygen_bond_angstrom": 1.846, "share_of_its_oxygens_on_Si": 0.43, "share_of_its_oxygens_on_Hf": 0.29}, "Te": {"effective_coordination_number": 3.45, "oxygen_bond_angstrom": 1.933, "share_of_its_oxygens_on_Si": 0.33, "share_of_its_oxygens_on_Hf": 0.52}}, "Si_O_Si_bridges": 42, "oxygens_on_one_Si": 11, "O_O_bonds": 0}, "structure_from_the_learned_potentials": {"cell_angstrom": [10.5, 10.5, 30.0], "elements": "O Si O O Si O O O O O O O Si Si O O Si Si O O Si O O O O O O Si Si O Si Si O Si Si Si O Si O O O Si Si O O O O O Si Si O O Si Si O O O O O O Si O O O O Si O O O O Si O O O O Hf O O Hf O O O O O O O Hf O O O O O O Hf O O O O Hf O O O Hf Hf O O Hf Hf O O O O O O O O Hf O Hf O Hf Hf O Hf O Hf O Hf O Hf Hf O Hf O O Hf O Hf Hf O O Hf O Hf O O Te O O O O O O Ga O Ga Te O Te O O Te Te O Te O O", "tags": "11101010001001110000010010011111101100010101111100010010000101001011001012222211221111222121212211221211112221111112122212222121211121212221121111111111111111111111111", "positions_angstrom": [[2.102, 6.685, 9.312], [2.613, 9.238, 14.934], [10.325, 4.196, 9.946], [10.174, 3.996, 5.392], [5.342, 1.439, 11.832], [6.128, 1.006, 5.87], [5.474, 1.586, 10.202], [4.032, 7.667, 8.493], [0.287, 7.834, 7.708], [8.171, 8.088, 8.057], [4.547, 0.025, 12.116], [9.475, 1.37, 5.783], [5.433, 10.312, 6.764], [2.824, 5.238, 9.309], [9.919, 8.658, 10.019], [9.44, 0.086, 11.827], [9.619, 8.668, 8.458], [2.504, 10.096, 7.026], [2.319, 4.42, 5.77], [2.261, 8.677, 6.224], [0.765, 8.012, 6.163], [6.919, 6.812, 10.179], [1.303, 0.606, 6.653], [10.314, 9.224, 5.553], [5.666, 8.292, 14.961], [5.412, 8.695, 6.447], [7.575, 3.194, 5.694], [0.149, 6.459, 13.02], [3.936, 9.032, 12.099], [3.148, 4.588, 10.672], [6.695, 7.574, 11.622], [8.362, 1.27, 11.449], [10.132, 7.892, 12.401], [4.936, 7.294, 7.189], [6.577, 6.954, 14.638], [10.18, 3.869, 11.539], [6.409, 2.52, 7.996], [6.594, 1.3, 9.057], [6.242, 6.45, 7.636], [9.773, 5.21, 12.357], [8.523, 5.543, 8.616], [9.343, 8.981, 11.512], [10.264, 0.127, 6.437], [8.011, 1.172, 9.837], [7.827, 6.943, 15.606], [3.143, 8.7, 13.445], [7.022, 6.83, 13.025], [5.159, 8.021, 11.735], [9.132, 2.937, 6.1], [0.816, 5.0, 6.024], [6.099, 10.469, 8.247], [1.21, 9.981, 14.753], [6.217, 2.586, 6.371], [9.75, 4.507, 8.49], [0.089, 6.624, 14.601], [9.269, 3.171, 7.704], [0.504, 5.069, 7.622], [4.152, 6.164, 6.313], [0.719, 6.55, 5.46], [2.908, 8.713, 10.854], [3.755, 4.588, 6.543], [4.009, 5.714, 18.938], [2.544, 9.824, 8.618], [3.454, 4.271, 8.107], [3.799, 10.352, 15.358], [7.463, 6.754, 8.629], [1.683, 6.023, 12.579], [6.963, 1.235, 12.285], [3.888, 0.28, 6.623], [4.923, 3.544, 6.045], [2.804, 8.298, 9.326], [9.679, 10.195, 7.9], [1.45, 0.655, 20.661], [2.811, 2.41, 22.588], [0.085, 2.401, 22.783], [4.215, 7.651, 23.078], [2.843, 0.653, 24.539], [8.095, 0.653, 24.539], [0.04, 4.188, 19.034], [3.922, 4.14, 20.973], [0.079, 5.898, 22.787], [8.089, 4.152, 24.554], [10.481, 7.538, 17.105], [6.539, 4.527, 17.788], [1.13, 2.401, 18.95], [2.649, 8.061, 16.027], [9.462, 4.148, 23.078], [2.839, 4.15, 24.549], [0.404, 0.646, 24.598], [1.14, 9.361, 18.939], [2.802, 5.896, 22.591], [0.322, 4.122, 16.953], [8.052, 5.896, 22.593], [10.423, 7.693, 19.186], [8.062, 2.412, 22.593], [0.086, 9.396, 22.779], [5.826, 2.703, 15.673], [1.421, 4.252, 20.549], [1.553, 2.401, 24.17], [8.092, 7.649, 24.544], [6.194, 9.129, 19.661], [5.65, 7.656, 24.608], [7.969, 5.736, 20.513], [7.569, 2.912, 17.061], [6.501, 2.143, 18.734], [1.385, 7.6, 20.715], [4.215, 4.152, 23.078], [6.804, 2.404, 24.175], [5.332, 9.4, 22.786], [4.658, 2.646, 12.597], [6.712, 0.726, 20.726], [0.272, 0.668, 17.031], [9.14, 9.425, 18.94], [8.982, 7.668, 20.902], [7.733, 8.809, 11.53], [0.4, 7.649, 24.603], [5.251, 4.068, 19.166], [5.655, 0.652, 24.601], [9.467, 7.647, 23.075], [5.648, 4.152, 24.607], [7.952, 9.556, 20.509], [4.221, 0.654, 23.074], [2.84, 7.649, 24.546], [6.799, 5.901, 24.178], [5.336, 2.405, 22.785], [7.865, 2.399, 20.407], [5.328, 5.904, 22.792], [2.498, 9.418, 20.468], [2.81, 9.399, 22.59], [2.603, 5.884, 20.404], [0.094, 0.582, 19.027], [9.022, 9.417, 15.166], [1.552, 9.396, 24.17], [4.006, 7.65, 20.746], [8.062, 9.399, 22.591], [2.57, 2.42, 20.451], [0.398, 4.148, 24.604], [9.472, 0.648, 23.073], [6.802, 9.401, 24.172], [3.965, 0.663, 20.954], [5.746, 10.328, 17.285], [1.548, 5.896, 24.174], [9.252, 0.748, 20.804], [5.21, 0.563, 19.272], [3.999, 2.382, 18.985], [9.284, 5.873, 19.028], [1.964, 3.586, 16.22], [1.373, 6.101, 18.655], [8.301, 1.248, 16.212], [2.674, 5.319, 16.192], [9.253, 4.06, 20.922], [8.109, 3.988, 15.364], [1.179, 3.322, 11.912], [9.458, 7.695, 15.599], [9.098, 2.693, 11.755], [1.633, 6.746, 16.752], [9.962, 0.556, 15.335], [9.002, 2.746, 18.685], [2.597, 4.301, 12.736], [6.352, 6.6, 19.879], [6.693, 4.06, 20.611], [5.696, 10.225, 15.451], [5.03, 7.686, 19.004], [3.804, 9.52, 18.961], [6.534, 3.836, 14.335], [5.702, 5.554, 14.832], [1.53, 3.624, 14.361]]}, "structure_after_r2SCAN": {"cell_angstrom": [10.5, 10.5, 30.0], "elements": "O Si O O Si O O O O O O O Si Si O O Si Si O O Si O O O O O O Si Si O Si Si O Si Si Si O Si O O O Si Si O O O O O Si Si O O Si Si O O O O O O Si O O O O Si O O O O Si O O O O Hf O O Hf O O O O O O O Hf O O O O O O Hf O O O O Hf O O O Hf Hf O O Hf Hf O O O O O O O O Hf O Hf O Hf Hf O Hf O Hf O Hf O Hf Hf O Hf O O Hf O Hf Hf O O Hf O Hf O O Te O O O O O O Ga O Ga Te O Te O O Te Te O Te O O", "tags": "11101010001001110000010010011111101100010101111100010010000101001011001012222211221111222121212211221211112221111112122212222121211121212221121111111111111111111111111", "positions_angstrom": [[2.114, 6.68, 9.321], [2.838, 9.027, 14.924], [10.335, 4.163, 9.919], [10.174, 3.996, 5.392], [5.38, 1.365, 11.823], [6.128, 1.006, 5.87], [5.48, 1.566, 10.199], [4.032, 7.667, 8.493], [0.287, 7.834, 7.708], [8.171, 8.088, 8.057], [4.678, -0.095, 12.085], [9.475, 1.37, 5.783], [5.433, 10.312, 6.764], [2.888, 5.254, 9.326], [9.93, 8.631, 10.011], [9.463, 0.017, 11.804], [9.619, 8.668, 8.458], [2.504, 10.096, 7.026], [2.319, 4.42, 5.77], [2.261, 8.677, 6.224], [0.765, 8.012, 6.163], [6.953, 6.757, 10.165], [1.303, 0.606, 6.653], [10.314, 9.224, 5.553], [5.886, 8.22, 14.853], [5.412, 8.695, 6.447], [7.575, 3.194, 5.694], [0.265, 6.364, 12.946], [4.029, 8.931, 12.062], [3.338, 4.643, 10.664], [6.746, 7.477, 11.615], [8.414, 1.224, 11.419], [10.196, 7.798, 12.354], [4.936, 7.294, 7.189], [6.758, 6.845, 14.602], [10.284, 3.786, 11.501], [6.409, 2.52, 7.996], [6.594, 1.3, 9.057], [6.242, 6.45, 7.636], [9.873, 5.114, 12.329], [8.523, 5.543, 8.616], [9.377, 8.908, 11.521], [10.264, 0.127, 6.437], [8.024, 1.149, 9.812], [8.047, 6.849, 15.511], [3.313, 8.533, 13.415], [7.098, 6.673, 12.965], [5.208, 7.901, 11.653], [9.132, 2.937, 6.1], [0.816, 5.0, 6.024], [6.099, 10.469, 8.247], [1.385, 9.656, 14.766], [6.217, 2.586, 6.371], [9.75, 4.507, 8.49], [0.283, 6.502, 14.523], [9.269, 3.171, 7.704], [0.504, 5.069, 7.622], [4.152, 6.164, 6.313], [0.719, 6.55, 5.46], [2.947, 8.712, 10.846], [3.755, 4.588, 6.543], [4.413, 5.581, 18.669], [2.544, 9.824, 8.618], [3.454, 4.271, 8.107], [3.986, 10.198, 15.302], [7.463, 6.754, 8.629], [1.782, 5.937, 12.474], [7.012, 1.215, 12.249], [3.888, 0.28, 6.623], [4.923, 3.544, 6.045], [2.803, 8.294, 9.329], [9.679, 10.195, 7.9], [1.857, 0.526, 20.411], [3.241, 2.268, 22.325], [0.515, 2.26, 22.52], [4.645, 7.509, 22.815], [3.273, 0.511, 24.276], [8.525, 0.512, 24.277], [0.408, 4.049, 18.877], [4.353, 4.0, 20.7], [0.509, 5.756, 22.524], [8.519, 4.011, 24.291], [10.802, 7.394, 16.942], [7.036, 4.481, 17.661], [1.524, 2.282, 18.701], [2.992, 7.817, 15.968], [9.892, 4.007, 22.816], [3.269, 4.008, 24.286], [0.834, 0.505, 24.335], [1.525, 9.23, 18.703], [3.232, 5.754, 22.328], [0.507, 3.961, 16.744], [8.482, 5.754, 22.33], [10.806, 7.558, 18.985], [8.492, 2.27, 22.33], [0.516, 9.255, 22.516], [6.075, 2.64, 15.608], [1.836, 4.103, 20.35], [1.983, 2.259, 23.908], [8.522, 7.507, 24.281], [6.593, 9.01, 19.37], [6.08, 7.514, 24.345], [8.332, 5.594, 20.258], [7.98, 2.86, 16.855], [6.869, 2.051, 18.481], [1.805, 7.444, 20.458], [4.645, 4.011, 22.815], [7.234, 2.262, 23.912], [5.761, 9.259, 22.524], [4.641, 2.522, 12.605], [7.106, 0.588, 20.46], [0.523, 0.628, 16.812], [9.529, 9.29, 18.695], [9.388, 7.534, 20.646], [7.771, 8.726, 11.562], [0.83, 7.508, 24.34], [5.645, 3.92, 18.92], [6.085, 0.511, 24.338], [9.897, 7.505, 22.812], [6.078, 4.011, 24.344], [8.338, 9.41, 20.256], [4.651, 0.512, 22.812], [3.27, 7.507, 24.283], [7.229, 5.76, 23.916], [5.766, 2.263, 22.522], [8.243, 2.261, 20.173], [5.758, 5.762, 22.529], [2.906, 9.278, 20.207], [3.239, 9.258, 22.327], [3.02, 5.732, 20.149], [0.476, 0.446, 18.812], [9.217, 9.301, 15.048], [1.982, 9.255, 23.908], [4.414, 7.518, 20.458], [8.491, 9.258, 22.328], [2.972, 2.281, 20.199], [0.828, 4.006, 24.342], [9.902, 0.507, 22.81], [7.232, 9.259, 23.91], [4.372, 0.518, 20.686], [6.115, 10.232, 17.048], [1.978, 5.755, 23.912], [9.648, 0.602, 20.552], [5.604, 0.44, 19.014], [4.368, 2.242, 18.713], [9.668, 5.732, 18.809], [2.106, 3.334, 16.027], [1.733, 5.884, 18.426], [8.595, 1.196, 15.918], [2.861, 5.038, 15.9], [9.659, 3.913, 20.665], [8.323, 3.927, 15.085], [1.321, 3.278, 11.742], [9.683, 7.598, 15.522], [9.204, 2.609, 11.719], [1.902, 6.493, 16.546], [10.214, 0.406, 15.129], [9.376, 2.588, 18.469], [2.692, 4.218, 12.688], [6.74, 6.524, 19.691], [7.08, 3.921, 20.387], [5.886, 10.141, 15.248], [5.44, 7.554, 18.731], [4.205, 9.364, 18.698], [6.657, 3.786, 14.245], [5.873, 5.475, 14.867], [1.587, 3.389, 14.193]]}, "run_times": ["melt and quench of 2 cells with the learned potential PET-MAD, 64 runs (167 atoms): 2,304 to 5,700 s each on 4 vCPUs (AMD EPYC, Intel Xeon).", "r²SCAN relaxation, 128 runs (167 atoms): 124 to 1,288 s each on 16 vCPUs (AMD EPYC, Intel Xeon).", "HSE06 single point, 3 runs (167 atoms): 437 to 602 s each on 16 vCPUs (AMD EPYC)."]}